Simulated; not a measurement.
{"formula": "Pd7AgTe2", "space_group": "I4/mmm", "property": "orbital make-up of the electronic states", "method": {"name": "r²SCAN, with Löwdin's projections of the states", "program": "our DFT code", "known_error": "In our tests on 61 crystals, our DFT code and VASP agreed within 0.05 eV on a centre and 1 point on a share nine times in ten, but another choice of orbitals often changes a share by 10 to 60% of itself, and typically moves a centre by 0.1 eV, or by 0.3 for an early metal's d and 0.7 for a metal's p."}, "notes": ["Our DFT code projects the states on free atoms' orbitals, made orthogonal by Löwdin's method, and our own script averages over energy, so counts and shares are approximate.", "A shell's centre is the mean energy of the middle 80% of its filled states, over all its element's atoms, and its marks are the means around their 10% and 90% points. Its count includes its share of the bonds, so a formally empty shell has one too.", "Energies are from the Fermi level, and states are counted down to −12 eV, or −17 for Te 5s and Te 5p. A shell may have gaps between its marks, so its centre is a mean and needn't be a level. Weight in a distant band can pull a mark far out, and the centre too.", "Densities of states are of both spins, and are converged to about 5%, except beside narrow peaks and in dips. Those at the Fermi level are averaged over about 0.1 eV, so beside a steep edge they take in its tail.", "The rest of the states lies in shells that aren't named, such as most elements' outer s, or in no orbital, as between the atoms. Most metals' empty p shells aren't projected on, so their neighbours' counts and shares take in part of that weight.", "These states are calculated without spin–orbit coupling, which would split Te 5p."], "values": {"filled_shells": {"Pd 4d": {"electrons_per_atom": 9.3, "centre_eV": -2.76, "lower_mark_eV": -4.9, "upper_mark_eV": -1.1}, "Ag 4d": {"electrons_per_atom": 9.9, "centre_eV": -4.11, "lower_mark_eV": -5.1, "upper_mark_eV": -1.7}, "Te 5s": {"electrons_per_atom": 1.7, "centre_eV": -12.73, "lower_mark_eV": -13.3, "upper_mark_eV": -6.0}, "Te 5p": {"electrons_per_atom": 4.0, "centre_eV": -4.93, "lower_mark_eV": -6.5, "upper_mark_eV": -0.9}}, "states_at_the_fermi_level_per_eV_per_atom": 0.53, "mean_states_per_eV_per_atom_in_ranges_from_the_fermi_level": {"−1.5 to 0 eV": 1.02, "−0.3 to 0 eV": 0.44, "0 to 0.3 eV": 0.67, "0 to 1.5 eV": 0.4}, "shares_at_the_fermi_level_percent": {"Pd 4d": 56, "Te 5p": 25, "Ag 4d": 2, "Te 5s": 1, "the rest": 15}, "states_at_the_fermi_level_per_eV_per_atom_of_its_element": {"Pd 4d": 0.43, "Ag 4d": 0.11, "Te 5s": 0.038, "Te 5p": 0.68}}, "structure": {"cell": {"a": 4.013, "c": 22.363}, "sites": [["Pd", "2a", 0, 0, 0], ["Pd", "4d", 0, 0.5, 0.25], ["Pd", "8g", 0, 0.5, 0.0888], ["Ag", "2b", 0, 0, 0.5], ["Te", "4e", 0, 0, 0.1662]], "relaxed_in": "r²SCAN", "starting_structure": "a calculated one from the Alexandria database"}, "ground_state": {"method": "r²SCAN", "program": "our DFT code", "energy_above_hull_meV_per_atom": 43, "magnetic_order": "none"}, "notes_on_the_results": {"notes": ["Within 1.5 eV of the Fermi level the density of states, per eV and atom and averaged over about 0.1 eV, is highest (2.13) at −1.35 eV. Within 1.5 eV of the Fermi level it is lowest (0.26) at +0.75 eV."]}, "run_times": {"this_property": ["Our DFT code, r²SCAN single point with density of states (10 atoms, 9×9×9 k-mesh, 17×17×17 k-mesh for the density of states): 38 s on 16 vCPUs (AMD EPYC)."]}}